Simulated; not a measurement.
{"formula": "AlF3", "space_group": "R-3c", "property": "a dopant's or impurity's charge states, levels and formation energy", "of": {"defect": "Ag on Al's site"}, "series": ["Guests on Al's site in AlF3 (R-3c)", "Ag on Al's site in different crystals"], "results": {"r²SCAN": {"method": {"name": "r²SCAN supercell at one k-point, searched from several starting structures in PBEsol, corrected for its size, and set against HSE06's band edges", "program": "VASP 6.6.1 for the supercells and the alignment of the band edges, and our DFT code for the host's permittivities, gap in HSE06 and competing phases, with our own scripts for the search, the relaxations and the size correction", "known_error": "As it's run here, against 33 measured levels of 4d and 5d metals on a site (21 in Si or Ge), this method was 0.18 eV off on average, or 14% of the gap (35% at worst), and mostly too high, where guessing mid-gap is 26% off. Any that it didn't find in the gap (5) count as at its edge. That passed our mark. The tests of the method as it's run here weren't blind: the calculation, and our rules for which values count, were refined after results on those cases had been seen, though nothing was fitted to them. Formation energies were checked only for 8 interstitial 3d metals in Si, and were 0.43 eV (16%) from measured ones on average, and mostly too low.", "formation_energies": "They are VASP's, and aren't shifted to our DFT code's, since no repeat in that code gave one. Only one of the host's elements is set by our DFT code's formation energy of the host. VASP's PAW files here are lighter, and on 247 binary compounds such files' formation energies differed from our DFT code's by 2% on average, but by up to 0.6 eV an ion in oxides."}, "values": {"stable_charges": null, "transition_levels": null, "formation_energy_with_fermi_level_at_valence_band_top_eV": null, "formation_energy_with_fermi_level_in_mid_gap_eV": null}}, "HSE06": {"method": {"name": "HSE06 supercell at one k-point, with the atoms relaxed from where r²SCAN left them after a search in PBEsol, and also from where the other hybrid did, and corrected for its size", "program": "Our DFT code, after the semilocal runs in VASP 6.6.1, with our own scripts for the search, the relaxations and the size correction", "known_error": "As it's run here, against 33 measured levels of 4d and 5d metals on a site (21 in Si or Ge), this method was 0.12 eV off on average, or 10% of the gap (32% at worst), and mostly too high, where guessing mid-gap is 26% off. Any that it didn't find in the gap (6) count as at its edge. That passed our mark. The tests of the method as it's run here weren't blind: the calculation, and our rules for which values count, were refined after results on those cases had been seen, though nothing was fitted to them."}, "values": {"stable_charges": null, "transition_levels": null}}, "DD-RSH-CAM": {"method": {"name": "DD-RSH-CAM supercell at one k-point, with the atoms relaxed from where r²SCAN left them after a search in PBEsol, and corrected for its size", "program": "Our DFT code, after the semilocal runs in VASP 6.6.1, with our own scripts for the search, the relaxations and the size correction", "known_error": "As it's run here, against 31 measured levels of 4d and 5d metals on a site (21 in Si or Ge), this method was 0.17 eV off on average, or 13% of the gap (32% at worst), and mostly too high, where guessing mid-gap is 25% off. Any that it didn't find in the gap (6) count as at its edge. That passed our mark. It gave no value for 2 more. The tests of the method as it's run here weren't blind: the calculation, and our rules for which values count, were refined after results on those cases had been seen, though nothing was fitted to them."}, "values": {"stable_charges": null, "transition_levels": null}}}, "explaining_quantities": {"about": "These are for the first supercell, and the charges that came out stable, except those whose energy is only an estimate. Each functional relaxes from the last one's structure, and stops once it's predicted to gain under 8 meV more (16 in r²SCAN, after its first step), so distances may be a few hundredths of an Å off its own minimum, or still the last one's. One k-point can split bonds that should be equal, by as much as 6% for a soft centre in a narrow gap, and so a splitting of that size doesn't show a real distortion. A guest's move off its site may be false too. Orbitals are Kohn–Sham ones at the supercell's one k-point, which misses the band edges, and count from that functional's own valence-band top with no correction for the cell's charge, so they aren't transition levels. The nearest atoms needn't all be bonded.", "host_band_edges_on_r²SCAN's_structure_with_the_mean_potentials_aligned": {"r²SCAN": {"valence_band_top_eV": 0.0, "conduction_band_bottom_eV": 9.08}, "HSE06": {"valence_band_top_eV": -1.18, "conduction_band_bottom_eV": 9.34}}, "r²SCAN": {"moments_and_shares": "within VASP's atomic spheres", "nearest_atoms_of_the_replaced_atom_Å": {"F": [1.8, 1.8, 1.8, 1.8, 1.8, 1.8]}, "by_charge": {"+2": {"is_settled": false, "nearest_atoms_Å": {"F": [1.93, 1.93, 1.93, 1.93, 1.93, 1.93]}, "guest_off_its_site_Å": 0.01, "largest_move_of_a_host_atom_Å": 0.28, "the_cell's_moment_μB": 0, "highest_filled_orbital": {"eV": 0.05, "percent_on_the_guest": 0}, "lowest_empty_orbital": {"eV": 0.49, "percent_on_the_guest": 39}}, "+1": {"is_settled": false, "no_atom_moved_in_this_functional": true, "nearest_atoms_Å": {"F": [1.92, 1.92, 1.95, 1.96, 2.04, 2.04]}, "guest_off_its_site_Å": 0.01, "largest_move_of_a_host_atom_Å": 0.33, "the_cell's_moment_μB": 1, "moment_on_the_guest_μB": 0.44, "highest_filled_orbital": {"eV": 0.47, "percent_on_the_guest": 36}, "lowest_empty_orbital": {"eV": 0.9, "percent_on_the_guest": 44}}, "0": {"is_settled": false, "no_atom_moved_in_this_functional": true, "nearest_atoms_Å": {"F": [2.03, 2.03, 2.03, 2.03, 2.03, 2.03]}, "guest_off_its_site_Å": 0.0, "largest_move_of_a_host_atom_Å": 0.31, "the_cell's_moment_μB": 2, "moment_on_the_guest_μB": 1.05, "highest_filled_orbital": {"eV": 1.1, "percent_on_the_guest": 42}, "lowest_empty_orbital": {"eV": 2.68, "percent_on_the_guest": 57}}, "-1": {"is_settled": false, "nearest_atoms_Å": {"F": [2.04, 2.07, 2.11, 2.12, 2.21, 2.21]}, "guest_off_its_site_Å": 0.01, "largest_move_of_a_host_atom_Å": 0.49, "the_cell's_moment_μB": 1, "moment_on_the_guest_μB": 0.68, "highest_filled_orbital": {"eV": 3.5, "percent_on_the_guest": 68}, "lowest_empty_orbital": {"eV": 4.11, "percent_on_the_guest": 71}}, "-2": {"is_settled": false, "nearest_atoms_Å": {"F": [2.25, 2.26, 2.26, 2.26, 2.26, 2.26]}, "guest_off_its_site_Å": 0.02, "largest_move_of_a_host_atom_Å": 0.58, "the_cell's_moment_μB": 0, "highest_filled_orbital": {"eV": 5.9, "percent_on_the_guest": 86}, "lowest_empty_orbital": {"eV": 9.88, "percent_on_the_guest": 10}}}}, "HSE06": {"moments_and_shares": "Hirshfeld's and Voronoi's, in our DFT code", "nearest_atoms_of_the_replaced_atom_Å": {"F": [1.8, 1.8, 1.8, 1.8, 1.8, 1.8]}, "by_charge": {"+2": {"is_settled": false, "nearest_atoms_Å": {"F": [1.87, 1.87, 1.88, 1.88, 1.88, 1.88]}, "guest_off_its_site_Å": 0.0, "largest_move_of_a_host_atom_Å": 0.28, "the_cell's_moment_μB": 0, "highest_filled_orbital": {"eV": 0.07, "percent_on_the_guest": 0}, "lowest_empty_orbital": {"eV": 2.09, "percent_on_the_guest": 39}}, "+1": {"is_settled": false, "nearest_atoms_Å": {"F": [1.89, 1.89, 1.91, 1.91, 2.03, 2.03]}, "guest_off_its_site_Å": 0.0, "largest_move_of_a_host_atom_Å": 0.31, "the_cell's_moment_μB": 1, "moment_on_the_guest_μB": 0.44, "highest_filled_orbital": {"eV": 0.47, "percent_on_the_guest": 29}, "lowest_empty_orbital": {"eV": 2.6, "percent_on_the_guest": 45}}, "0": {"is_settled": false, "nearest_atoms_Å": {"F": [2.0, 2.0, 2.01, 2.01, 2.01, 2.01]}, "guest_off_its_site_Å": 0.0, "largest_move_of_a_host_atom_Å": 0.28, "the_cell's_moment_μB": 2, "moment_on_the_guest_μB": 1.13, "highest_filled_orbital": {"eV": 1.08, "percent_on_the_guest": 35}, "lowest_empty_orbital": {"eV": 4.42, "percent_on_the_guest": 56}}, "-1": {"is_settled": false, "nearest_atoms_Å": {"F": [2.04, 2.04, 2.1, 2.1, 2.19, 2.19]}, "guest_off_its_site_Å": 0.0, "largest_move_of_a_host_atom_Å": 0.47, "the_cell's_moment_μB": 1, "highest_filled_orbital": {"eV": 3.35, "percent_on_the_guest": 58}, "lowest_empty_orbital": {"eV": 6.14, "percent_on_the_guest": 70}}, "-2": {"is_settled": false, "nearest_atoms_Å": {"F": [2.23, 2.23, 2.23, 2.24, 2.24, 2.24]}, "guest_off_its_site_Å": 0.02, "largest_move_of_a_host_atom_Å": 0.55, "the_cell's_moment_μB": 0, "highest_filled_orbital": {"eV": 5.95, "percent_on_the_guest": 79}, "lowest_empty_orbital": {"eV": 11.36, "percent_on_the_guest": 3}}}}}, "structure": {"host": {"relaxed_in": "r²SCAN", "relaxed_by": "our DFT code", "cell": {"a": 4.884, "c": 12.484}, "sites": [["Al", "6b", 0, 0, 0], ["F", "18e", 0.4135, 0, 0.25]], "starting_structure": "a measured one from the Crystallography Open Database"}, "defect_in_r²SCAN": {"supercell_vectors_Å": [[-4.884, -8.459, 0.0], [-9.768, 0.0, 0.0], [-4.884, -2.82, -8.323]], "the_16_nearest_atoms_from_the_guest_by_charge_Å": {"+2, not settled": [["F", -0.89, 1.3, -1.11], ["F", 1.57, 0.11, -1.12], ["F", 0.69, 1.41, 1.12], ["F", -1.57, -0.12, 1.12], ["F", -0.69, -1.42, -1.11], ["F", 0.88, -1.31, 1.12], ["F", 2.0, 2.75, -0.98], ["F", -1.39, 3.1, 0.99], ["F", 1.38, -3.11, -0.99], ["F", 3.39, -0.36, 1.0], ["F", -3.39, 0.35, -0.99], ["F", -2.01, -2.76, 0.99], ["Al", 2.5, 1.48, -2.14], ["Al", -0.04, 2.91, 2.14], ["Al", -2.54, 1.42, -2.14], ["Al", 2.54, -1.43, 2.14]], "+1, not settled": [["F", 1.56, 0.13, -1.12], ["F", -1.56, -0.13, 1.11], ["F", 0.92, -1.32, 1.11], ["F", -0.93, 1.32, -1.12], ["F", 0.71, 1.52, 1.16], ["F", -0.71, -1.52, -1.17], ["F", 1.98, 2.76, -0.98], ["F", -1.99, -2.75, 0.98], ["F", 3.4, -0.36, 0.99], ["F", -3.41, 0.36, -1.0], ["F", 1.38, -3.13, -1.0], ["F", -1.39, 3.13, 1.0], ["Al", 2.5, -1.42, 2.12], ["Al", 2.48, 1.47, -2.12], ["Al", -2.48, -1.47, 2.12], ["Al", -2.51, 1.42, -2.13]], "0, not settled": [["F", -1.66, -0.16, 1.15], ["F", -0.97, 1.36, -1.15], ["F", 0.97, -1.36, 1.15], ["F", 0.69, 1.52, 1.15], ["F", -0.69, -1.52, -1.15], ["F", 1.66, 0.16, -1.15], ["Al", -2.48, -1.43, 2.11], ["Al", 0.01, 2.86, 2.11], ["Al", -0.01, -2.87, -2.11], ["Al", -2.48, 1.44, -2.11], ["Al", 2.48, 1.43, -2.11], ["Al", 2.48, -1.44, 2.11], ["F", -2.01, -2.77, 1.0], ["F", -1.4, 3.12, 1.0], ["F", 2.01, 2.77, -1.0], ["F", 1.4, -3.12, -1.0]], "-1, not settled": [["F", -1.67, -0.17, 1.15], ["F", 1.7, 0.17, -1.17], ["F", -0.99, 1.44, -1.19], ["F", 1.02, -1.44, 1.18], ["F", 0.82, 1.65, 1.22], ["F", -0.8, -1.66, -1.22], ["Al", -2.46, -1.42, 2.09], ["Al", -2.45, 1.45, -2.11], ["Al", 2.48, 1.42, -2.1], ["F", -1.98, -2.78, 0.99], ["Al", 2.47, -1.45, 2.11], ["F", 2.0, 2.77, -1.0], ["F", -1.37, 3.14, 1.0], ["Al", 0.06, 2.88, 2.11], ["Al", -0.03, -2.88, -2.12], ["F", -3.41, 0.36, -1.02]], "-2, not settled": [["F", -1.89, -0.07, 1.22], ["F", 1.03, -1.61, 1.21], ["F", -0.86, -1.68, -1.24], ["F", 0.91, 1.67, 1.22], ["F", 1.89, 0.07, -1.24], ["F", -0.99, 1.6, -1.25], ["Al", -2.48, -1.4, 2.09], ["Al", 0.06, 2.85, 2.09], ["Al", -2.44, 1.46, -2.11], ["Al", 2.46, -1.47, 2.09], ["Al", 2.5, 1.38, -2.11], ["F", -1.37, 3.12, 0.99], ["Al", -0.03, -2.86, -2.11], ["F", -2.0, -2.77, 0.99], ["F", -3.4, 0.35, -1.02], ["F", 2.02, 2.76, -1.01]]}}}, "notes": {"on all the methods": ["Charges from +2 to −4 were calculated, in a supercell of 64 atoms whose images lie 9.8 Å apart. There, at one mean-value k-point, away from Γ, VASP relaxed 28 defect structures with PBEsol, and then, with r²SCAN, the best at each charge that the defect held. A relaxation stops, often at its first step in the second functional, once it is predicted to gain under 4 meV more in the first or 8 meV in the second (16 after its first step), and that gain is counted. One that runs out of steps may have up to 50 meV left. The size correction (after Kumagai and Oba) uses a static permittivity of 4.7 to 5.0 by axis.", "Every value leaves out spin–orbit coupling, which in r²SCAN hardly changes the host's gap.", "The host was relaxed with its symmetry kept. On a coarser k-mesh that both codes took, VASP's gap with the supercell's PAW files differs from our DFT code's in HSE06 by −0.041 eV (−0.4%), and in DD-RSH-CAM by −0.172 eV (−1.1%). The conduction-band bottom is set by our DFT code's gap, so depths below it from VASP's cells would change by as much against VASP's own.", "DD-RSH-CAM's share of exact exchange comes from the electronic permittivity in r²SCAN, and wasn't made self-consistent. Fitted to the screening in the random-phase approximation on r²SCAN's bands, its inverse range is 1.55 Å⁻¹.", "The search can miss a lower structure. In the quickest 59 settled defects of a random sample, twelve further random starting structures at each charge that they held lowered the least energy at some Fermi level by over 0.1 eV in 8, in r²SCAN's first supercell, and by up to 1.3 eV (26% of that gap). This record's search had no such random structures.", "To scale any error here, 0.1 eV is 0.95% of this crystal's gap in HSE06. The tests and other runs of ours that the methods' notes cite mostly used earlier builds of the programs."], "on r²SCAN": ["The band edges are HSE06's, by our DFT code, 10.5 eV apart, with the top placed by VASP. Aligned by the mean electrostatic potential, HSE06's valence-band top lies 1.18 eV below r²SCAN's, and its conduction-band bottom 0.26 eV above r²SCAN's, whose gap is 9.08 eV with the supercell's settings. Unless it is said below, a deep level stays put while those edges move, so its depth changes by that edge's shift.", "The defect's levels aren't settled, since at a charge of 0 a run didn't finish or didn't settle, and at a charge of −4 a rearrangement reached the far half of the cell. Started from the same rearrangement, the perfect supercell gains nothing that matters in PBEsol, so the rearrangement is the defect's own, and reaches too far for this cell.", "The study goes on without counting those runs of the defect, so none of the numbers below is settled.", "At a charge of −2, it has 6 F at 2.26 Å, where Al had 6 F at 1.80 Å. At a charge of −1, with one unpaired electron and 69% of the atoms' spin on one Ag, it has 6 F at 2.04 to 2.21 Å, where Al had 6 F at 1.80 Å. At a charge of 0, with two unpaired electrons and 54% of the atoms' spin on one Ag, it has 6 F at 2.03 Å, where Al had 6 F at 1.80 Å. At a charge of +1, with one unpaired electron and 80% of the atoms' spin on one Ag and two F, it has 6 F at 1.92 to 2.04 Å, where Al had 6 F at 1.80 Å. At a charge of +2, it has 6 F at 1.93 Å, where Al had 6 F at 1.80 Å.", "Formation energy, not settled: 0.98 eV with the Fermi level in mid-gap (−0.72 eV at the valence-band top and −7.35 eV at the conduction-band bottom), under the conditions of growth that favour the defect most, with chemical potentials, counted from the elements at 0 K, of −1.83 eV for Ag and −12.23 eV for Al, in equilibrium with F₂ gas at 1000 K and 1 bar and solid AgF₂ from the Materials Project. Where the energy is below zero, the defect would form until it had moved the Fermi level.", "At a charge of 0 the defect can capture an electron from the conduction-band bottom, which frees 5.89 eV. Its luminescence isn't settled, since its levels aren't, so these numbers are only for information. The atoms then move, by 1.8 amu^½ Å in mass-weighted distance, and give 1.49 eV to phonons, so the emission peaks at 4.40 eV. Of that relaxation, 0.62 eV is the correction for the cell's size, mostly for the ions' polarisation beyond it. The motion and its forces are only those within the cell. By the forces that set off that motion, the phonons' mean energy is 80 meV, and so the Huang–Rhys factor is 19. That makes the band 0.81 eV wide at half its height in the cold, and 0.85 eV at 300 K. The two states' parabolas cross 3.3 eV up, which is the classical barrier to capture without light. Any error in HSE06's gap passes into these energies.", "At a charge of +2, 0 and −4 at least one starting structure didn't settle, or moved atoms too far out for this cell, and is left out. Where Ag has a partly filled d or f shell, its levels are less sure, since r²SCAN misplaces such a shell.", "These further numbers aren't settled. Another state at a charge of −4 isn't counted, since a rearrangement reached the far half of the cell. If it is counted, then by r²SCAN's own states, at +2, +1, 0, −1, −2, −3 and −4, the uncounted state at a charge of −4 misses being stable by 0.81 eV.", "The chemical potentials rest on energies at 0 K in r²SCAN, by our DFT code, of the elements, the host and any competing phases, each relaxed within its symmetry and searched for lower magnetic states in small cells. Those phases were picked from lists of known and predicted crystals by earlier calculations and learned potentials' estimates, so one may have been missed. Unmeasured cells that seem to be only the host with a little of the guest weren't counted.", "Only the nearest neighbours are listed, so longer bonds may be left out."], "on HSE06": ["The defect's levels aren't settled, since at a charge of 0 a run didn't finish or didn't settle, and at a charge of −4 a rearrangement reached the far half of the cell. Started from the same rearrangement, the perfect supercell gains nothing that matters in PBEsol, so the rearrangement is the defect's own, and reaches too far for this cell. The study goes on without counting those runs of the defect, so none of the numbers below is settled.", "Our DFT code then relaxed the perfect cell and nine of the defect's structures in HSE06, on the same lattice. The perfect cell's atoms moved by up to 0.01 Å, which gained 0.02 eV, and the defect's structures were given the same moves beforehand. The valence-band top and the gap of 10.54 eV are HSE06's by our DFT code for the crystal's own cell, whose atoms were relaxed likewise, but on a k-mesh and with its symmetry kept. That widened the gap by 0.03 eV.", "At each structure's end our DFT code searched for a lower electronic state, with the net spin free. The atoms were held in that search, so it can miss a state that is lower only once they have moved. For the states that count it found none more than 0.03 eV lower.", "At a charge of −4 the defect was also relaxed from the structure and spin that it has in DD-RSH-CAM, which didn't finish soundly.", "At a charge of −2, it has 6 F at 2.23 Å, where Al had 6 F at 1.80 Å. At a charge of −1, with one unpaired electron and 72% of the atoms' spin on one Ag, it has 6 F at 2.04 to 2.19 Å, where Al had 6 F at 1.80 Å. At a charge of 0, with two unpaired electrons and 57% of the atoms' spin on one Ag, it has 6 F at 2.01 Å, where Al had 6 F at 1.80 Å. At a charge of +1, with one unpaired electron and 83% of the atoms' spin on one Ag and two F, it has 6 F at 1.89 to 2.03 Å, where Al had 6 F at 1.80 Å. At a charge of +2, it has 6 F at 1.88 Å, where Al had 6 F at 1.80 Å.", "The defect's own relaxation in HSE06 gained 0.20 eV at +2, 0.07 eV at +1, 0.02 eV at 0, 0.01 eV at −1, 0.01 eV at −2, 0.02 eV at −3 and 0.02 eV at −4.", "At a charge of 0 the defect can capture an electron from the conduction-band bottom, which frees 6.36 eV. Its luminescence isn't settled, since its levels aren't, so these numbers are only for information. The atoms then move, by 1.8 amu^½ Å in mass-weighted distance, and give 1.68 eV to phonons, so the emission peaks at 4.67 eV. Of that relaxation, 0.64 eV is the correction for the cell's size, mostly for the ions' polarisation beyond it. The motion and its forces are only those within the cell. By the forces that set off that motion, the phonons' mean energy is 80 meV, and so the Huang–Rhys factor is 21. That makes the band 0.86 eV wide at half its height in the cold, and 0.90 eV at 300 K. The two states' parabolas cross 3.2 eV up, which is the classical barrier to capture without light. Any error in HSE06's gap passes into these energies.", "At a charge of +2, 0 and −4 at least one starting structure didn't settle, or moved atoms too far out for this cell, and is left out. Where Ag has a partly filled d or f shell, its levels are less sure, since its starting structures and spins come from semilocal functionals, and a hybrid too can misplace such a shell. That near the valence-band top, and at so high a charge, (+2/+1) may not lie in the gap at all, given the error of the correction for the cell's size.", "These further numbers aren't settled. Another state at a charge of −4 isn't counted, since a rearrangement reached the far half of the cell before the hybrid's own relaxation. If it is counted, then by HSE06's own states, at +2, +1, 0, −1, −2, −3 and −4, the uncounted state at a charge of −4 misses being stable by 0.76 eV.", "Only the nearest neighbours are listed, so longer bonds may be left out."], "on DD-RSH-CAM": ["The defect's levels aren't settled, since at a charge of 0 a run didn't finish or didn't settle, and at a charge of −4 a rearrangement reached the far half of the cell. Started from the same rearrangement, the perfect supercell gains nothing that matters in PBEsol, so the rearrangement is the defect's own, and reaches too far for this cell. The study goes on without counting those runs of the defect, so none of the numbers below is settled.", "Our DFT code then relaxed the perfect cell and eight of the defect's structures in DD-RSH-CAM, on the same lattice. The perfect cell's atoms moved by up to 0.14 Å, which gained 0.98 eV, and the defect's structures were given the same moves beforehand. The valence-band top and the gap of 15.53 eV are DD-RSH-CAM's by our DFT code for the crystal's own cell, whose atoms were relaxed likewise, but on a k-mesh and with its symmetry kept. That widened the gap by 0.12 eV. DD-RSH-CAM's share of exact exchange falls from 100% at short range to 51% at long range, which is the inverse of the crystal's electronic permittivity, and is half way between at 0.3 Å.", "At each structure's end our DFT code searched for a lower electronic state, with the net spin free. The atoms were held in that search, so it can miss a state that is lower only once they have moved. For the states that count it found none more than 0.03 eV lower.", "Its levels in DD-RSH-CAM aren't settled, since not every run finished soundly.", "That puts (+2/+1) 9.93 eV, (+1/0) 8.77 eV, (0/−1) 5.89 eV and (−1/−2) 3.07 eV below HSE06's conduction-band bottom.", "These further numbers aren't settled. Another state at a charge of −4 isn't counted, since a rearrangement reached the far half of the cell before the hybrid's own relaxation. A state at a charge of −3 isn't counted, since in the hybrid even the atoms far from the defect moved a long way. If they are counted, then by DD-RSH-CAM's own states, at +2, +1, 0, −1, −2, −3 and −4, (+2/+1) lies 2.17 eV above the valence-band top, (+1/0) lies 3.15 eV above the valence-band top, (0/−1) lies 6.98 eV above the valence-band top, (−1/−2) lies 4.70 eV below the conduction-band bottom, (−2/−4) lies 0.87 eV below the conduction-band bottom and the uncounted state at a charge of −3 misses being stable by 0.61 eV."]}, "run_times": ["HSE06 single point, with a search for lower states, in our DFT code, 2 runs (64 atoms): 109 to 955 s each on 8 vCPUs (AMD EPYC, Intel Xeon).", "HSE06 relaxation, with a search for lower states, in our DFT code, 10 runs (64 atoms): 71 to 1,041 s each on 8 vCPUs (AMD EPYC, Intel Xeon).", "HSE06 band edges of the host in our DFT code (8 atoms): 6 s on 16 vCPUs (AMD EPYC).", "HSE06 relaxation of the host's own cell in our DFT code (8 atoms): 19 s on 8 vCPUs (AMD EPYC).", "HSE06 band edges of the host in our DFT code (8 atoms): 10 s on 8 vCPUs (AMD EPYC).", "DD-RSH-CAM single point, with a search for lower states, in our DFT code (64 atoms): 190 s on 8 vCPUs (AMD EPYC).", "DD-RSH-CAM relaxation, with a search for lower states, in our DFT code, 10 runs (64 atoms): 182 to 839 s each on 8 vCPUs (AMD EPYC).", "DD-RSH-CAM band edges of the host in our DFT code (8 atoms): 11 s on 16 vCPUs (AMD EPYC).", "DD-RSH-CAM relaxation of the host's own cell in our DFT code (8 atoms): 32 s on 8 vCPUs (AMD EPYC).", "DD-RSH-CAM band edges of the host in our DFT code (8 atoms): 18 s on 8 vCPUs (AMD EPYC)."]}